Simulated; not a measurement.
{"material": "amorphous As₁₇Ge₁₅Sb₅Te₆₃", "nominal_atomic_percent": {"As": 17.0, "Ge": 15.0, "Sb": 5.0, "Te": 63.0}, "how_its_cells_were_made": "A learned potential (a NEP) cooled 6 melts of about 100 atoms (starting temperature 1200 K) at 0.7 K/ps, under 0.3 GPa, and another, PET-MAD, annealed them. VASP, in r²SCAN+rVV10 without spin, then relaxed each glass's atoms and volume at 0 K. The melts were cooled under a load, which was chosen to bring six trial glasses near their measured densities. So fast a quench leaves more disorder than a real glass has, and the composition may really crystallise or unmix.", "cell": "Number 1 of 6. One cell's values scatter about the glass's.", "atoms_in_the_cell": {"As": 17, "Ge": 15, "Sb": 5, "Te": 63}, "structure": {"method": "A learned potential's quench, last relaxed in r²SCAN+rVV10 by our DFT code.", "cubic_cell_side_angstrom": 15.035, "positions_angstrom": {"As": [[7.21, 12.31, 5.19], [12.07, 9.08, 9.12], [11.3, 7.42, 3.71], [9.43, 10.58, 3.98], [9.18, 0.05, 6.37], [10.68, 0.63, 3.05], [7.23, 13.82, 3.21], [12.48, 9.27, 6.67], [6.03, 2.99, 9.9], [7.09, 13.95, 7.01], [8.44, 0.79, 4.16], [11.15, 9.56, 2.46], [8.47, 8.01, 11.01], [7.33, 6.33, 9.55], [9.17, 0.73, 10.29], [10.3, 8.31, 5.89], [2.8, 12.43, 1.64]], "Ge": [[10.55, 2.96, 2.19], [3.54, 5.27, 0.08], [9.72, 9.04, 0.41], [0.3, 12.54, 12.3], [14.88, 13.68, 14.46], [12.49, 1.35, 4.6], [0.61, 11.43, 2.41], [11.63, 6.68, 9.31], [4.1, 11.77, 12.87], [0.3, 4.22, 13.85], [4.76, 11.93, 5.24], [9.13, 6.56, 2.86], [14.45, 9.67, 9.69], [0.33, 6.2, 7.81], [4.73, 5.22, 3.57]], "Sb": [[0.96, 0.21, 6.82], [12.6, 8.17, 12.49], [11.41, 2.82, 7.98], [6.64, 8.17, 13.09], [1.73, 9.16, 4.86]], "Te": [[14.47, 0.39, 3.2], [1.98, 14.66, 0.42], [4.13, 1.21, 10.63], [4.16, 10.15, 3.48], [13.54, 12.19, 1.05], [0.23, 1.79, 8.99], [10.83, 12.09, 7.85], [5.29, 6.73, 1.51], [7.0, 8.57, 8.2], [13.54, 13.52, 10.71], [6.12, 14.22, 10.99], [5.21, 5.35, 10.86], [2.32, 3.5, 9.67], [9.98, 2.8, 14.68], [2.56, 12.92, 11.07], [10.08, 6.06, 7.28], [8.12, 12.14, 8.6], [0.87, 6.03, 11.95], [8.49, 0.5, 15.02], [12.81, 4.27, 2.33], [13.63, 5.04, 9.52], [10.77, 10.1, 13.27], [3.09, 7.04, 13.22], [7.26, 8.14, 3.62], [14.06, 7.3, 5.82], [0.75, 8.82, 2.22], [5.33, 10.03, 11.34], [2.89, 10.53, 14.81], [10.94, 12.53, 5.13], [9.11, 12.37, 2.08], [3.71, 14.24, 4.65], [1.24, 4.71, 1.22], [9.5, 13.39, 11.57], [14.54, 12.06, 8.57], [6.41, 3.07, 0.81], [8.66, 4.1, 3.61], [2.28, 5.84, 4.18], [0.08, 9.9, 12.26], [5.08, 3.26, 6.53], [13.29, 7.21, 15.02], [4.37, 3.04, 13.98], [0.32, 11.66, 4.96], [12.74, 4.67, 14.07], [10.31, 6.18, 11.61], [12.54, 0.39, 7.03], [4.5, 8.52, 7.09], [6.26, 5.68, 5.66], [1.47, 8.29, 8.97], [8.62, 2.41, 7.47], [9.29, 6.49, 0.24], [7.42, 10.2, 14.93], [10.53, 13.81, 14.12], [3.94, 11.2, 7.62], [7.88, 2.58, 11.68], [13.32, 0.58, 13.61], [5.68, 13.73, 13.63], [1.15, 1.99, 4.64], [3.72, 15.03, 7.36], [12.76, 3.91, 5.1], [0.58, 1.96, 12.64], [4.89, 2.63, 3.05], [2.46, 4.59, 6.92], [11.54, 1.77, 10.63]]}}, "density": {"method": "The volume that VASP's r²SCAN+rVV10 gave after the learned potential's quench.", "known_error": "It was about 4% under the measured density in 32 chalcogenide glasses and films.", "g_per_cm3": 5.38}, "thermal_conductivity": {"method": "Calculated by the harmonic theory of Allen and Feldman, in r²SCAN+rVV10 without spin, by our plane-wave PAW DFT code. That relaxed the cell's atoms again at its volume, to 0.003 eV/Å, and found its force constants by perturbation theory, at 300 eV and Γ. They were interpolated to 4×4×4 wavevectors. The long-ranged forces of the Born charges are left out in this cell, where the filled and empty levels at that k-point, which may be a defect's, lie within 0.5 eV, and the levels there are smeared by 0.05 eV. A mode's diffusivity sums its couplings to the others by the heat flux, and we gave that sum's delta function a Gaussian's standard deviation of 0.29 meV, which is four spacings of the lower half of the modes. The modes have Bose–Einstein statistics, and the structure is frozen at every temperature. Anharmonicity, the long free paths of sound waves, any electrons' heat and a film's interfaces are left out.", "known_error": "It usually reads low, and it failed its check on changes. For about 35 chalcogenide glasses and films at room temperature, it gave a median of about 0.75 of the measured value, and 0.6 to 1.15 for eight in ten. Most bulk selenides read about 0.7, as did Ge₂Sb₂Te₅, the best-measured film, while one laboratory's films and two Te-rich glasses mostly read high. It followed the changes among bulk Ge–Ga–Se glasses, but among like tellurides it did worse than assuming none. Other temperatures are unchecked, and many such glasses soften or crystallise below 600 K.", "at_300_k_w_per_m_k": 0.125, "along_x_y_and_z_at_300_k_w_per_m_k": [0.129, 0.121, 0.127], "by_temperature_w_per_m_k": {"100 K": 0.119, "150 K": 0.123, "200 K": 0.124, "250 K": 0.125, "300 K": 0.125, "400 K": 0.126, "500 K": 0.126, "600 K": 0.126}}, "run_times": ["r²SCAN+rVV10 relaxation, perturbation theory and Allen–Feldman sums in our DFT code (100 atoms): 2,982 s on 16 vCPUs (AMD EPYC)."]}